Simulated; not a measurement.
{"formula": "K3Tl(SO4)2", "space_group": "P-3m1", "property": "effective masses", "method": {"name": "r²SCAN without spin–orbit coupling or phonons, as the bare bands' conductivity masses, averaged over each edge's carriers at 300 K", "program": "The DFT code and BoltzTraP2 26.3.1"}, "notes": ["A carrier's mass is the harmonic mean over directions.", "The distance to the next band is the least at one k-point, among the states within 0.1 eV of the edge.", "Spin–orbit coupling on its heavy atoms can change the masses markedly.", "The remaining notes are on the crystal's structure and ground state.", "The gap in r²SCAN is typically 20 to 30% too narrow, by our tests.", "With spin–orbit coupling a gap in r²SCAN is usually too narrow, so it needn't be nearer the real one than the gap without."], "caution": "Some of these results are doubtful; see the notes after them.", "structure": {"cell": {"a": 5.762, "c": 8.343}, "sites": [["K", "1a", 0, 0, 0], ["K", "2d", "1/3", "2/3", 0.2786], ["Tl", "1b", 0, 0, 0.5], ["S", "2d", "1/3", "2/3", 0.7988], ["O", "2d", "1/3", "2/3", 0.9746], ["O", "6i", 0.1929, 0.8071, 0.7375]], "relaxed_in": "r²SCAN", "starting_structure": "a calculated one, made by putting other elements into a structure from the Materials Project or the Crystallography Open Database and relaxing it with the learned potential PET-OMat"}, "values": {"electron_mass_mₑ": 1.5, "electron_masses_by_direction_mₑ": {"in the ab plane": 1.2, "along c": 2.3}, "electron_density_of_states_mass_mₑ": 3.0, "effective_density_of_conduction_states_at_300_K_per_cm3": 1.3e+20, "conduction_bottom_at": "M", "distance_to_the_next_conduction_band_eV": 0.74, "hole_mass_mₑ": 3.1, "hole_masses_by_direction_mₑ": {"in the ab plane": 2.7, "along c": 4.2}, "hole_density_of_states_mass_mₑ": 4.1, "effective_density_of_valence_states_at_300_K_per_cm3": 2.1e+20, "valence_top_at": "H", "distance_to_the_next_valence_band_eV": 0.22}, "ground_state": {"method": "r²SCAN", "program": "dft", "energy_above_hull_meV_per_atom": 47, "magnetic_order": "none"}, "notes_on_the_results": {"on_the_method": {"known_error": "We have no test on bands as narrow as its holes', whose masses depend strongly on the functional, and whose real carriers often hop as small polarons."}}, "run_times": {"this_property": ["r²SCAN single point with band energies, 2 runs (14 atoms, 48 k-points): 19 s (bands at 49 k-points) and 33 s (bands at 32 k-points) on 4 vCPUs (Intel Xeon).", "r²SCAN single point with band energies, 3 runs (14 atoms, 48 k-points): from 8 s (bands at 173 k-points) to 14 s (bands at 320 k-points) on 16 vCPUs, summing to 33 s.", "BoltzTraP2, band interpolation and Boltzmann transport (14 atoms, 8 bands, 222 irreducible k-points): 5 s on 4 vCPUs (AMD EPYC).", "Together these used 13 vCPU-minutes."]}}